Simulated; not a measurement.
{"formula": "Zn2Te3O8", "space_group": "C2/c", "property": "relaxed structure and ground state", "method": {"name": "PBE", "program": "dft", "in_general": "The crystal is relaxed with density functional theory in a plane-wave PAW code, using PBE, a GGA functional, with spin. DFT starts from a learned potential's guess (PET-MAD or PET-OMat) where that lies near the starting structure, and from the starting structure too where the guess goes far. A few collinear magnetic orders are tried wherever a moment survives, and the relaxation keeps the starting symmetry unless such an order lowers it. All this is at 0 K, for perfectly ordered crystals, without zero-point energy, spin–orbit coupling, a Hubbard U or long-range dispersion forces."}, "values": {"volume_Å3_per_atom": 15.67, "density_g_per_cm3": 5.23, "formation_energy_eV_per_atom": -1.142, "band_gap_eV": 3.34, "least_direct_gap_eV": 3.36, "magnetic_order": "none"}, "structure": {"cell": {"a": 12.918, "b": 5.29, "c": 12.112, "beta": 100.03}, "sites": [["Zn", "8f", 0.2264, 0.2249, 0.3393], ["Te", "4e", 0, 0.8806, 0.25], ["Te", "8f", 0.1389, 0.2026, 0.0543], ["O", "8f", 0.0818, 0.0998, 0.3549], ["O", "8f", 0.1137, 0.0973, 0.6427], ["O", "8f", 0.1966, 0.3952, 0.1846], ["O", "8f", 0.2339, 0.5197, 0.4582]], "relaxed_in": "PBE", "starting_structure": "a measured one from the Crystallography Open Database", "before_relaxation": {"space_group": "C2/c", "cell": {"a": 12.71, "b": 5.21, "c": 11.82, "beta": 100}, "sites": [["Zn", "8f", 0.228, 0.2112, 0.3455], ["Te", "4e", 0, 0.8615, 0.25], ["Te", "8f", 0.1368, 0.196, 0.0544], ["O", "8f", 0.0788, 0.072, 0.356], ["O", "8f", 0.112, 0.12, 0.638], ["O", "8f", 0.197, 0.376, 0.1883], ["O", "8f", 0.239, 0.5, 0.465]]}}, "measured": ["Measured at an unlisted temperature: a = 12.710 Å, b = 5.210 Å, c = 11.820 Å and β = 100.00° (Naturwissenschaften 53, 273, 1966; COD 1528555). The relaxed volume is 5.7% larger. In the measured cell, the relaxed fractional coordinates put every atom within 0.16 Å of its measured place."], "notes_on_the_results": {"notes": ["Relaxed Zn₂Te₃O₈: space group C2/c, 26 atoms in the primitive cell, 15.67 Å³ per atom, 5.23 g/cm³", "Neighbours: Zn has 6 O (5 at 2.02 to 2.25 and 1 at 2.74 Å) [1 more O at 3.08 Å]. Te1 has 4 O (2 at 1.90 and 2 at 2.13 Å). Te2 has 4 O (3 at 1.92 to 1.97 and 1 at 2.35 Å). O1 has 1 Te at 1.90 Å and 1 Zn at 2.02 Å (Te–O–Zn 124°). O2 has 2 Te at 1.97 and 2.13 Å and 1 Zn at 2.25 Å. O3 has 1 Te at 1.92 Å and 2 Zn at 2.05 Å. O4 has 2 Te at 1.94 and 2.35 Å and 2 Zn at 2.11 and 2.74 Å. The shortest Zn–Zn distance is 3.54 Å.", "The strongest bonds, judged by their lengths, form a three-dimensional network, which would be layers without the Te–O bonds of 2.35 Å or more.", "Formation energy: −1.142 eV per atom, from hcp Zn (space group P6_3/mmc), trigonal Te (space group P3_121) and O₂ molecules.", "Magnetism: no moments survive from a start with parallel spins.", "Band gap (PBE): 3.34 eV, indirect, from a point near k = (1, 0.31, 0) to the zone-boundary point k = (0.5, 0.5, −0.5). The least direct gap is 3.36 eV, at a point near k = (0.6, 0.46, −0.44). Here k is in the reciprocal axes of the conventional cell."]}, "run_times": {"this_calculation": ["PBE single point (26 atoms, 24 k-points, spin-polarised): 12 s on 4 vCPUs (AMD EPYC).", "PBE single point (26 atoms, 96 k-points): 12 s on 16 vCPUs (AMD EPYC).", "PBE relaxation (26 atoms, 24 k-points, 10 steps): 11 s on 16 vCPUs (AMD EPYC).", "PBE single point with band energies, 3 runs (26 atoms, 24 k-points): from 5 s (bands at 32 k-points) to 15 s (bands at 63 k-points) on 16 vCPUs (AMD EPYC), summing to 28 s.", "Together these used 14 vCPU-minutes."]}}